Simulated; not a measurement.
{"property": "core-level binding energies and their shifts (XPS)", "surface": "bare Si(100), with buckled dimers (p(2×2))", "species": "SiH3(NEt2) ((diethylamino)silane), adsorbed whole. Its N is bonded to 1 Si of the surface.", "structure_from": "r²SCAN+rVV10 in our DFT code relaxed it, after a search with a learned potential. It's the lowest structure found in which the adsorbate stays whole, but the search also met a lower product of a reaction. In that functional it lies at -1.72 eV from the clean slab and the free adsorbate.", "series": ["Core levels after adsorption of the monoaminosilanes on bare Si(100), with buckled dimers (p(2×2)), changing the amino group", "Core levels after adsorption of SiH3(NEt2) on Si(100), changing how the surface is ended"], "slab": "The slab was cut from the bulk crystal, with 7 atomic layers and an H-capped back. The lowest 2 layers and their H are held. Here its cell has 57 Si, 29 H, 4 C and N in all, on 1.18 nm², which makes 0.85 of the added species per nm². The p(2×2) buckling stands in for the real face's closely related c(4×2).", "definition": "A binding energy is the energy that takes one electron out of that atom's core shell, with the other electrons relaxed and the nuclei held, as in the main line of an X-ray photoelectron spectrum (XPS). It counts from the clean face's vacuum level, with the substrate's own lines held where they are on the clean face, as spectra are aligned in practice. A measured spectrum counts from the sample's Fermi level, and so lies several eV lower, so it's the distances between the lines here, the substrate's included, that compare with one. A shift is this line less the other, so that a positive one is a higher binding energy. Its initial-state part is the change in the depth of the shell's Kohn–Sham level without a hole, and its final-state part is the rest, which is negative where the hole is better screened. Satellites, multiplets and vibrations are left out.", "method": "Plane-wave PAW DFT in VASP 6.6.1, in r²SCAN, HSE06 and PBEsol, all on that one structure, with a cutoff of 450 eV, real-space projectors, Gaussian smearing of 0.05 eV, a shifted 2×2 mesh, and the Coulomb kernel cut off across the vacuum. The PAW files are Si_GW, H, C and N_GW. Each energy is the difference of two self-consistent total energies, with and without the hole (ΔSCF). The hole is spherical and has no spin, and the rest of the core is frozen. The runs have no spin. The electron leaves the slab. Our own classical correction turns the thin slab, with a hole in every cell, into a thick solid with one hole. It treats the hole as a charge in a layered dielectric (after Komsa and Pasquarello, Phys. Rev. Lett. 110, 095505, 2013), whose permittivity is the slab's own answer to a field in r²SCAN. With a hole the bands' fillings are held, with few or no empty bands, so VASP's warnings of too few bands and of their order are expected. The energy is minimised until a step gains under 3 meV, or for at most 16 steps (twice, if those still gain over 30), in PBEsol from the ground state's orbitals, and then in each other functional from the last one's. That aims at the state which grows out of the ground state, though where the hole pulls an empty level down, electrons can drift into it. HSE06 took one point of that mesh, plus r²SCAN's change from there to the whole mesh. Charges are Bader's, from critic2, and count the hole's own. They're only a rough guide to a shift, since a hole makes its atom's basin swell, and the border between two atoms of one element moves easily. So a species' gain of Bader electrons overstates what the hole draws from the slab, most of all where its atom is bonded to the surface. A bond here is a distance within about 0.4 Å of the sum of two covalent radii.", "scale": "The calculation gives only differences, so each functional is made to match one measured line of each element, which no shift depends on: Si 2p3/2 at 107.1 eV in SiH4 gas (our estimate from the 107.3 eV that Ozaki et al., 2016 give for Si 2p, which we take for the doublet's centre); N 1s at 405.52 eV in NH3 gas (as given by Jana and Herbert, 2023); C 1s at 290.84 eV in CH4 gas (as given by Wang and Chong, 2025).", "known_errors": "Our lab check was on bare and ended faces of Si, Ge, diamond and SiC, small organic molecules on Si and Ge, and bare III–V faces. r²SCAN missed 31 measured shifts between two lines of one element in one sample by 0.12 eV on average, or 25% of their mean size (HSE06 by 0.12 eV and PBEsol by 0.14 eV), and by 0.6 at most, and had the right sign in 24 of the 25 of 0.2 eV or more. It missed 6 distances between lines of unlike elements by 0.17 eV on average, or 0.06% (HSE06 by 0.16 eV and PBEsol by 0.24 eV), and by 0.3 at most. In a change of those from one species or surface to another it missed by 0.23 eV, or 25% of the changes' mean size. That met our own marks. It had no case like this one, with such a species on this sort of substrate, so these values' errors may be larger. On the molecules by which we chose the PAW files, r²SCAN's shifts differed on average from those of all-electron PySCF, whose whole core relaxes, by 0.18 eV for Si (7%; 6 molecules; 0.11 eV in the final-state part alone), 0.04 eV for N (1%; 8 molecules; 0.02 eV in the final-state part alone) and 0.05 eV for C (1%; 10 molecules; 0.03 eV in the final-state part alone). In tests on a few insulators and semiconductors, a line moved by 0.03 eV on average and 0.16 at most with the holes twice as far apart, at the same coverage (21 holes, in PBEsol); by 0.03 eV on average and 0.10 at most with a thicker slab (9 holes, in PBEsol); by 0.01 eV on average and 0.08 at most with a finer k-mesh (15 holes, in PBEsol); by 0.03 eV on average and 0.13 at most with a cutoff of 600 eV and exact projectors (9 holes, in r²SCAN). No shift of a surface species from a free molecule was checked against measurements, and such a one also has the error of the face's vacuum level. The lines are for this coverage, and include the field of the species in the other cells. In three PBEsol tests outside metals, a quarter of the coverage moved a line by 0.14 to 0.37 eV, or 14 to 27% of the species' change to the vacuum level. A line also depends on its structure: bonds 0.02 Å shorter moved one molecule's Hf 4f by 0.22 eV.", "substrate": {"about": "Its own lines are of a hole on one atom near the clean slab's middle, which is only 4 Å under its outermost atoms, moved by their initial-state shifts to the mean of that element's atoms there.", "binding_energy_eV": {"Si 2p3/2": {"r²SCAN": 104.24, "HSE06": 104.29, "PBEsol": 104.34}}, "standard_deviation_of_those_atoms'_levels_in_r²SCAN_eV": {"Si": 0.17}, "electronic_permittivity_in_the_slab's_middle_in_r²SCAN": 12.5, "change_of_the_vacuum_level_from_the_clean_face's_in_r²SCAN_eV": -1.21}, "lines": [{"line": "Si 2p3/2", "atom": "Si1", "which_is": "Si in SiH3(NEt2), bonded to 3 H and N", "atoms_like_it_with_itself": 1, "bond_lengths_ang": {"H": [1.47, 1.48, 1.48], "N": [1.88]}, "height_over_the_clean_face's_outermost_heavy_atom_ang": 1.3, "binding_energy_eV": {"r²SCAN": 106.21, "HSE06": 106.28, "PBEsol": 106.06}, "shifts": [{"from": "the substrate's own line", "eV": {"r²SCAN": 1.96, "HSE06": 1.99, "PBEsol": 1.72}, "initial-state_part_in_r²SCAN_eV": 0.95, "final-state_part_in_r²SCAN_eV": 1.01}, {"from": "free SiH3(NEt2)'s Si bonded to 3 H and N", "eV": {"r²SCAN": -0.34, "HSE06": -0.29, "PBEsol": -0.46}, "initial-state_part_in_r²SCAN_eV": 1.93, "final-state_part_in_r²SCAN_eV": -2.27}], "in_r²SCAN": {"bader_charge_without_and_with_the_hole_e": [2.6, 1.75], "species'_gain_of_bader_electrons_with_the_hole": 0.41, "correction_for_the_hole's_images_already_included_eV": 2.62}}, {"line": "N 1s", "atom": "N2", "which_is": "N in SiH3(NEt2), bonded to 2 C and Si, and to Si of the surface", "atoms_like_it_with_itself": 1, "bond_lengths_ang": {"C": [1.51, 1.51], "Si": [1.88], "surface Si": [1.96]}, "height_over_the_clean_face's_outermost_heavy_atom_ang": 1.6, "binding_energy_eV": {"r²SCAN": 404.91, "HSE06": 404.95, "PBEsol": 404.94}, "shifts": [{"from": "free SiH3(NEt2)'s N bonded to 2 C and Si", "eV": {"r²SCAN": 0.95, "HSE06": 0.97, "PBEsol": 0.81}, "initial-state_part_in_r²SCAN_eV": 3.24, "final-state_part_in_r²SCAN_eV": -2.29}], "in_r²SCAN": {"bader_charge_without_and_with_the_hole_e": [-1.59, -1.39], "species'_gain_of_bader_electrons_with_the_hole": 0.29, "correction_for_the_hole's_images_already_included_eV": 2.71}}, {"line": "C 1s", "atom": "C3", "which_is": "C in SiH3(NEt2), bonded to 2 H, N and C", "atoms_like_it_with_itself": 2, "bond_lengths_ang": {"H": [1.09, 1.09], "N": [1.51], "C": [1.52]}, "height_over_the_clean_face's_outermost_heavy_atom_ang": 2.3, "binding_energy_eV": {"r²SCAN": 290.97, "HSE06": 291.0, "PBEsol": 290.91}, "shifts": [{"from": "free SiH3(NEt2)'s C bonded to 2 H, N and C", "eV": {"r²SCAN": -0.42, "HSE06": -0.42, "PBEsol": -0.52}, "initial-state_part_in_r²SCAN_eV": 1.55, "final-state_part_in_r²SCAN_eV": -1.97}], "in_r²SCAN": {"bader_charge_without_and_with_the_hole_e": [0.25, -0.77], "species'_gain_of_bader_electrons_with_the_hole": 0.25, "range_of_the_like_atoms'_initial-state_shifts_from_this_one_eV": [0.0, 0.09], "correction_for_the_hole's_images_already_included_eV": 2.85}}, {"line": "C 1s", "atom": "C4", "which_is": "C in SiH3(NEt2), bonded to 3 H and C", "atoms_like_it_with_itself": 2, "bond_lengths_ang": {"H": [1.09, 1.09, 1.09], "C": [1.51]}, "height_over_the_clean_face's_outermost_heavy_atom_ang": 2.7, "binding_energy_eV": {"r²SCAN": 290.18, "HSE06": 290.16, "PBEsol": 290.1}, "shifts": [{"from": "free SiH3(NEt2)'s C bonded to 3 H and C", "eV": {"r²SCAN": -0.3, "HSE06": -0.34, "PBEsol": -0.41}, "initial-state_part_in_r²SCAN_eV": 1.36, "final-state_part_in_r²SCAN_eV": -1.66}], "in_r²SCAN": {"bader_charge_without_and_with_the_hole_e": [0.09, -1.1], "species'_gain_of_bader_electrons_with_the_hole": 0.17, "range_of_the_like_atoms'_initial-state_shifts_from_this_one_eV": [0.0, 0.25], "correction_for_the_hole's_images_already_included_eV": 2.95}}, {"line": "Si 2p3/2", "atom": "Si5", "which_is": "surface Si bonded to 3 Si, and to N of the species", "atoms_like_it_with_itself": 1, "bond_lengths_ang": {"Si": [2.39, 2.4, 2.44], "species N": [1.96]}, "height_over_the_clean_face's_outermost_heavy_atom_ang": -0.2, "binding_energy_eV": {"r²SCAN": 105.01, "HSE06": 105.08, "PBEsol": 105.05}, "shifts": [{"from": "the substrate's own line", "eV": {"r²SCAN": 0.76, "HSE06": 0.79, "PBEsol": 0.71}, "initial-state_part_in_r²SCAN_eV": 0.67, "final-state_part_in_r²SCAN_eV": 0.09}], "in_r²SCAN": {"bader_charge_without_and_with_the_hole_e": [0.33, -0.51], "correction_for_the_hole's_images_already_included_eV": 2.43}}], "agreement_of_the_functionals": {"shifts_whose_sign_they_agree_on": 6, "shifts_whose_sign_they_disagree_on": 0, "their_mean_span": "0.15 eV, or 19% of the shifts' mean size"}, "clean_face's_top_atoms'_binding_energies_in_r²SCAN_eV": ["Si bonded to 3 Si, 0.0 Å deep: 103.74", "Si bonded to 4 Si, 1.5 Å deep: 104.27", "Si bonded to 3 Si, 0.7 Å deep: 104.46"], "structure": {"about": "In Å, with z along the outward normal. The atoms with lines are numbered, and the rest of the species and the slab's nearest atoms follow.", "cell_ang": [[10.872, 0.0, 0.0], [0.0, 10.872, 0.0], [0.0, 0.0, 24.0]], "atoms": ["Si1 0.00 0.00 0.00", "N2 1.21 -1.42 0.28", "C3 2.44 -1.00 1.04", "C4 1.15 -3.72 1.42", "Si5 1.76 -1.98 -1.51", "H -0.60 0.22 1.33", "H -0.86 -0.71 -0.96", "H 0.91 1.07 -0.46", "C 0.42 -2.45 1.05", "C 2.20 -0.51 2.45", "H 0.46 -4.35 1.98", "H 2.02 -3.53 2.05", "H 1.48 -4.28 0.55", "H -0.45 -2.70 0.43", "H 0.04 -1.96 1.95", "H 2.91 -0.20 0.45", "H 3.13 -1.84 1.03", "H 1.82 -1.30 3.11", "H 3.16 -0.18 2.86", "H 1.51 0.33 2.49", "Si -0.12 -2.84 -2.70", "Si 2.64 -0.08 -2.68", "Si 3.51 -3.65 -1.23", "Si 4.35 0.93 -1.36", "Si -1.12 -4.55 -1.37", "Si -1.99 -9.04 -1.32", "Si -2.90 -10.71 -2.76", "Si -0.33 -8.14 -2.78", "Si -1.52 -12.24 -3.97", "Si 0.49 -6.09 -2.03", "Si 1.17 -4.06 -4.23", "Si 3.87 -1.36 -4.23", "Si 1.18 -9.54 -3.97", "Si 2.55 -5.26 -2.70"]}, "run_times": ["the ground state of a slab in VASP, in PBEsol and then r²SCAN, with its answer to a field (91 atoms): 499 s on 16 vCPUs (AMD EPYC).", "the ground state of a slab in VASP, in PBEsol and then r²SCAN and then HSE06 (91 atoms): 375 s on 16 vCPUs (AMD EPYC).", "a core hole of a slab in VASP, in PBEsol and then r²SCAN, 5 runs (91 atoms): 249 to 334 s each on 16 vCPUs (AMD EPYC).", "a core hole of a slab in VASP, in PBEsol and then r²SCAN and then HSE06, 5 runs (91 atoms): 264 to 518 s each on 16 vCPUs (AMD EPYC, Intel Xeon)."]}